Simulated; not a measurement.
{"formula": "TiNbN2", "space_group": "P4/mmm", "property": "plasma frequency and Fermi velocity", "method": {"name": "r²SCAN", "program": "The DFT code and BoltzTraP2 26.3.1", "known_error": "In our tests on 28 metals, its plasma frequencies missed the measured ones by 13% in the median and were mostly too high, most of all in the magnets Fe and FeSn, at 1.7 and 2.6 times the measured."}, "notes": ["BoltzTraP2 interpolated the bands from 432 irreducible k-points. The sums over the Fermi surface are at 300 K, without spin–orbit coupling. The plasma frequency is Drude's, unscreened. All electrons are taken to have one mean free path λ, which isn't calculated. Correlations that make electrons heavier are left out."], "caution": "The crystal's structure or ground state is in some doubt; see the notes after the results.", "values": {"plasma_frequency_eV": 9.28, "rms_fermi_velocity_1e5_m_per_s": 8.79, "resistivity_times_mean_free_path_1e-16_ohm_m2": 5.13, "lowest_plasma_frequency_eV": 9.28, "highest_plasma_frequency_eV": 9.29, "resistivity_times_mean_free_path_along_best_axis_1e-16_ohm_m2": 5.08, "resistivity_times_mean_free_path_along_worst_axis_1e-16_ohm_m2": 5.15}, "measured": ["Measured on Ti0.5Nb0.5N (alloy, Fm-3m): plasma energy 8.57 eV (film, ellipsometry)."], "structure": {"cell": {"a": 3.066, "c": 4.324}, "sites": [["Ti", "1a", 0, 0, 0], ["Nb", "1d", 0.5, 0.5, 0.5], ["N", "1b", 0, 0, 0.5], ["N", "1c", 0.5, 0.5, 0]], "relaxed_in": "r²SCAN", "starting_structure": "an ordered model of a disordered alloy, made by putting other elements into a structure from the Materials Project or the Crystallography Open Database and relaxing it with the learned potential PET-OMat"}, "ground_state": {"method": "r²SCAN", "program": "dft", "energy_above_hull_meV_per_atom": 119, "magnetic_order": "none"}, "notes_on_the_results": {"notes": ["The plasma frequency is 9.28 eV in the ab plane and 9.29 along c, with a root mean square of 9.28.", "The resistivity times λ is 5.15 × 10⁻¹⁶ Ω m² in the ab plane and 5.08 along c, with a harmonic mean of 5.13.", "The remaining notes are on the crystal's structure and ground state.", "Another structure of this formula, one from the Materials Project in space group R-3m, lies 20 meV per atom below the crystal."]}, "run_times": {"this_property": ["r²SCAN single point with band energies, 3 runs (4 atoms, 1,134 k-points): from 6 s (bands at 168 k-points) to 7 s (bands at 320 k-points) on 4 vCPUs (AMD EPYC), summing to 20 s.", "BoltzTraP2, band interpolation and Boltzmann transport, 2 runs (4 atoms, 6 bands): 8 s (168 irreducible k-points) and 10 s (432 irreducible k-points) on 4 vCPUs (AMD EPYC).", "Together these used 2.5 vCPU-minutes."]}}